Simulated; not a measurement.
{"material": "amorphous Al₆₇Y₃₃ oxide", "nominal_atomic_percent": {"Al": 26.8, "O": 60.0, "Y": 13.2}, "how_its_cells_were_made": "The learned potential PET-MAD-S 1.6 cooled 6 melts of about 100 atoms (starting temperature 3500 to 3900 K) at 78 to 85 K/ps, with its pressure corrected to DFT's, to 45% of their starting temperature, and then to 300 K in a few ps. VASP, in r²SCAN+rVV10 without spin, then relaxed each glass's atoms and volume at 0 K. Springs kept the hot anions from pairing. So fast a quench leaves more disorder than a real glass has, and the composition may really crystallise or unmix.", "cells": 6, "density": {"method": "The volume that VASP's r²SCAN+rVV10 gave after the learned potential's quench.", "known_error": "It was 4% from the measured density (root mean square) in 45 oxide glasses and dense films.", "g_per_cm3": 3.92}, "thermal_conductivity": {"method": "Calculated by the harmonic theory of Allen and Feldman, in r²SCAN+rVV10 without spin, by our plane-wave PAW DFT code. That relaxed each cell's atoms again at its volume, to 0.003 eV/Å, and found its force constants by perturbation theory, at 500 eV and Γ. They were interpolated to 4×4×4 wavevectors, with the long-ranged forces of the Born charges. A mode's diffusivity sums its couplings to the others by the heat flux, and we gave that sum's delta function a Gaussian's standard deviation of 1.3 to 1.4 meV, which is four spacings of the lower half of the modes. The modes have Bose–Einstein statistics, and the structure is frozen at every temperature. Anharmonicity, the long free paths of sound waves, any electrons' heat and a film's interfaces are left out.", "known_error": "It usually reads low, and it failed its check on films. For about 55 bulk oxide glasses at room temperature, it gave a median 0.8 of the measured value, and 0.65 to 1.1 for eight in ten. About a quarter of those were measured as diffusivities, which we multiplied by our own heat capacities. For 19 oxide and nitride films the median was 0.8 too, but that range was 0.5 to 1.6, and it predicted the changes between one laboratory's films no better than assuming none. In–Zn and In–Ga–Zn oxides read 0.45 to 0.75, and no oxide of Hf or Zr could be checked. Other temperatures are nearly unchecked, and the cold values can be much lower still, as Si₃N₄'s was at 100 K.", "numerical_tests": "In tests on three to fourteen oxide cells each, other k-points, a higher cutoff or HSE06 moved the value at 300 K by under 2%. Twice the atoms moved Al₂O₃'s by 2%, and SiO₂'s by −1 ± 8%. VASP's force constants, with our own sum, agreed within 3% in two cells.", "cautions": ["Some of these results are doubtful; see the notes after them."], "at_300_k_w_per_m_k": 1.05, "its_standard_error_over_the_cells": 0.02, "by_cell_at_300_k_w_per_m_k": {"1": 1.09, "2": 1.08, "3": 1.0, "4": 0.989, "5": 1.07, "6": 1.08}, "thermal_diffusivity_at_300_k_mm2_per_s": 0.443, "by_temperature_w_per_m_k": {"100 K": 0.465, "150 K": 0.683, "200 K": 0.846, "250 K": 0.965, "300 K": 1.05, "400 K": 1.16, "500 K": 1.23, "600 K": 1.27}, "notes_on_the_results": {"cautions": ["In cells 1 and 4, some interpolated modes away from Γ are imaginary, and are left out.", "In cell 1, halving or doubling the Gaussian changes the value at 300 K by 12%.", "In cell 1, halving or doubling the Gaussian changes the value at 100 K by 26%."]}}, "minimum_thermal_conductivity": {"method": "Cahill and Pohl's formula, for comparison, with the speeds of sound from Voigt's averages of VASP's r²SCAN+rVV10 elastic constants. For those a learned potential proposed how the ions follow a strain.", "known_error": "For about 75 oxides and nitrides, the value at 300 K was a median 1.0 times the measured one, and 0.7 to 1.6 for eight in ten. Such cells' Young's moduli average about a fifth under the measured ones, so the speeds are probably a tenth low.", "longitudinal_and_transverse_speeds_km_per_s": [6.54, 3.54], "at_300_k_w_per_m_k": 1.2, "at_high_temperature_w_per_m_k": 1.4}, "thermodynamics": {"method": "Our harmonic sums over the same r²SCAN+rVV10 modes of our DFT code, at constant volume.", "known_error": "They weren't checked against measurements. They leave out anharmonicity, expansion, the glass transition and the configurational entropy.", "heat_capacity_j_per_g_k": {"100 K": 0.21, "150 K": 0.341, "200 K": 0.451, "250 K": 0.538, "300 K": 0.606, "400 K": 0.696, "500 K": 0.75, "600 K": 0.783}, "vibrational_entropy_at_300_k_j_per_k_and_mole_of_atoms": 16.1, "zero_point_energy_mev_per_atom": 80.8}, "vibrations": {"method": "Our sums over the same harmonic r²SCAN+rVV10 modes and Allen–Feldman diffusivities of our DFT code, with the cells pooled. A participation ratio is 1 where all atoms share a mode's energy equally.", "known_error": "They weren't checked against measurements. In four cells of various glasses, VASP's wavenumbers agreed within about 5 cm⁻¹ (root mean square). So small a cell describes the lowest band poorly, and overstates a localised mode's participation ratio.", "columns": ["per cent of the modes", "their mean diffusivity in mm²/s", "per cent of the conductivity at 300 K", "their mean participation ratio at Γ", "per cent of the infrared intensity at Γ, by the Born charges of every cell"], "by_wavenumber_per_cm": {"0 to 50": [0.7, 1.859, 4.0, 0.14, 0.1], "50 to 100": [4.3, 0.702, 9.6, 0.2, 0.9], "100 to 150": [6.8, 0.57, 12.2, 0.28, 1.9], "150 to 200": [7.7, 0.529, 12.6, 0.38, 3.0], "200 to 250": [7.8, 0.483, 11.1, 0.45, 3.9], "250 to 300": [7.7, 0.447, 9.7, 0.48, 4.1], "300 to 350": [7.7, 0.417, 8.6, 0.48, 6.0], "350 to 400": [7.0, 0.388, 6.8, 0.44, 7.5], "400 to 450": [6.7, 0.387, 6.0, 0.43, 7.1], "450 to 500": [6.2, 0.359, 4.8, 0.4, 7.2], "500 to 550": [5.3, 0.33, 3.4, 0.37, 7.6], "550 to 600": [4.9, 0.302, 2.7, 0.34, 7.0], "600 to 650": [4.8, 0.278, 2.2, 0.32, 8.2], "650 to 700": [4.8, 0.267, 1.9, 0.28, 8.4], "700 to 750": [4.4, 0.242, 1.4, 0.26, 6.9], "750 to 800": [4.3, 0.215, 1.1, 0.23, 7.3], "800 to 850": [4.0, 0.223, 0.9, 0.2, 6.6], "850 to 900": [2.9, 0.238, 0.6, 0.15, 3.7], "900 to 950": [1.6, 0.203, 0.3, 0.08, 2.2], "950 to 1000": [0.4, 0.071, 0.0, 0.03, 0.4]}}, "dielectric_response": {"method": "Perturbation theory in r²SCAN+rVV10 by our DFT code, on a shifted 2×2×2 mesh, with the ions' part from the harmonic modes at Γ. One soft mode can dominate that part in a cell, so these are medians over every cell.", "known_error": "These weren't themselves checked against measurements. In 356 oxide cells both constants were a median 2% above those of a method in VASP, whose static constant erred by about 25% against measured oxides. That one was 1.6 to 1.8 times too high for five of nine films with much La or Zr, and only 0.4 to 0.6 of the four highest measured constants, those of Nb₂O₅, SrTa₂O₆, LaLuO₃ and a bismuth borate.", "electronic_dielectric_constant": 3.18, "static_dielectric_constant": 12.3, "mean_born_charges_e": {"Al": 2.71, "O": -2.02, "Y": 3.64}}, "run_times": ["r²SCAN+rVV10 relaxation, perturbation theory with a field and Allen–Feldman sums in our DFT code, 6 runs (100 atoms): 313 to 432 s each on 16 vCPUs (AMD EPYC)."]}